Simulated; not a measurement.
{"formula": "Sr3PtZn3", "space_group": "C2/m", "property": "orbital make-up of the electronic states", "method": {"name": "r²SCAN, with Löwdin's projections of the states", "program": "our DFT code", "known_error": "In our tests on 61 crystals, our DFT code and VASP agreed within 0.05 eV on a centre and 1 point on a share nine times in ten, but another choice of orbitals often changes a share by 10 to 60% of itself, and typically moves a centre by 0.1 eV, or by 0.3 for an early metal's d and 0.7 for a metal's p."}, "notes": ["Our DFT code projects the states on free atoms' orbitals, made orthogonal by Löwdin's method, and our own script averages over energy, so counts and shares are approximate.", "A shell's centre is the mean energy of the middle 80% of its filled states, over all its element's atoms, and its marks are the means around their 10% and 90% points. Its count includes its share of the bonds, so a formally empty shell has one too.", "In our tests against measurement (in arXiv:1505.05245 and arXiv:2007.11150), r²SCAN put the d states of Zn and Cd 1.6 to 3.2 eV too high.", "Energies are from the Fermi level, and states are counted down to −12 eV, or −17 for Zn 3d. A shell may have gaps between its marks, so its centre is a mean and needn't be a level. Weight in a distant band can pull a mark far out, and the centre too.", "Densities of states are of both spins, and are converged to about 5%, except beside narrow peaks and in dips. Those at the Fermi level are averaged over about 0.1 eV, so beside a steep edge they take in its tail.", "The empty d shell of Sr is projected on for the shares, and not for the counts.", "The d shell of Sr is wide enough to take in part of the neighbours' states, so its weight at the Fermi level can be too high.", "These states are calculated without spin–orbit coupling, which would split Pt 5d."], "caution": "Some of these results are doubtful; see the notes after them.", "values": {"filled_shells": {"Pt 5d": {"electrons_per_atom": 9.5, "centre_eV": -3.09, "lower_mark_eV": -4.3, "upper_mark_eV": -2.3}, "Zn 3d": {"electrons_per_atom": 10.0, "centre_eV": -7.36, "lower_mark_eV": -7.6, "upper_mark_eV": -7.1}}, "states_at_the_fermi_level_per_eV_per_atom": 0.62, "mean_states_per_eV_per_atom_in_ranges_from_the_fermi_level": {"−1.5 to 0 eV": 0.44, "−0.3 to 0 eV": 0.59, "0 to 0.3 eV": 0.67, "0 to 1.5 eV": 0.73}, "shares_at_the_fermi_level_percent": {"Sr 4d": 52, "Pt 5d": 4, "the rest": 44}, "states_at_the_fermi_level_per_eV_per_atom_of_its_element": {"Sr 4d": 0.74, "Pt 5d": 0.16, "Zn 3d": 0.006}}, "structure": {"cell": {"a": 11.467, "b": 4.458, "c": 15.694, "beta": 108}, "sites": [["Sr", "4i", 0.0237, 0, 0.3897], ["Sr", "4i", 0.1091, 0, 0.9211], ["Sr", "4i", 0.2508, 0, 0.242], ["Pt", "4i", 0.2694, 0, 0.6145], ["Zn", "4i", 0.3209, 0, 0.4627], ["Zn", "4i", 0.408, 0, 0.9211], ["Zn", "4i", 0.4474, 0, 0.764]], "relaxed_in": "r²SCAN", "starting_structure": "a calculated one from the Alexandria database"}, "ground_state": {"method": "r²SCAN", "program": "our DFT code", "energy_above_hull_meV_per_atom": 21, "magnetic_order": "none"}, "notes_on_the_results": {"notes": ["Within 1.5 eV of the Fermi level the density of states, per eV and atom and averaged over about 0.1 eV, is highest (0.97) at +0.85 eV. Within 1.5 eV of the Fermi level it is lowest (0.32) at −1.10 eV.", "The rest of the states lies in shells that aren't named, such as most elements' outer s, or in no orbital, as between the atoms. At the Fermi level it is so large that the named shells are a poor description. Most metals' empty p shells aren't projected on, so their neighbours' counts and shares take in part of that weight."]}, "run_times": {"this_property": ["Our DFT code, r²SCAN single point with density of states, 2 runs (14 atoms, 9×9×9 k-mesh, 16×16×16 k-mesh for the density of states): 2.6 to 4.1 min each on 16 vCPUs (AMD EPYC).", "Of these, the runs added for the analysis of the shells (methods run: r²SCAN) used 42 vCPU-minutes.", "Of these, the runs added for the analysis of the Fermi level (methods run: r²SCAN) used 65 vCPU-minutes.", "A calculation may also rest on runs that weren't added for it."]}}